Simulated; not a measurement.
{"formula": "Cu2O", "space_group": "Pn-3m", "property": "surface energy and band edges", "of": {"face": "(1 1 1)", "termination": "O, with 4 Cu at 0.61 Å beneath it as cut"}, "method": {"name": "r²SCAN on a slab, with HSE06 for the band edges that are marked so", "program": "dft", "known_error": "In our tests on ten faces, ionisation energies were on average 0.4 eV off in HSE06 and 0.8 in r²SCAN, and up to 1.1 and 1.7 too low (MgO), and seven faces' affinities 0.3 and 0.4 eV off on average, and up to 0.9 and 1.2; the surface energy is untested."}, "notes": ["The cut breaks 6.4 Cu–O (1.84 Å) bonds per nm², for the two new faces together.", "The slab is bare and stoichiometric. A learned potential (PET-OMat) chose its cut and starting positions, from which r²SCAN relaxed it, with its middle held. A reconstruction may have been missed.", "The remaining notes are on the crystal's structure and ground state.", "r²SCAN binds monovalent Cu in oxides too weakly against divalent Cu and the metal, by about 0.1 eV for each Cu atom in our test against measurement. So it makes Cu₂O unstable against CuO and Cu, though the real one is stable.", "r²SCAN puts Cu's and Ag's filled d levels too high, so such a compound's gap is typically 0.8 to 1.5 eV too narrow, and can close."], "caution": "Some of these results are doubtful; see the notes after them.", "values": {"surface_energy_J_per_m2": 0.83, "ionisation_energy_eV": 4.87, "electron_affinity_eV": 4.08, "ionisation_energy_hse06_eV": 5.52, "electron_affinity_hse06_eV": 3.49, "gap_at_face_eV": 0.79, "tensile_surface_stress_averaged_over_directions_N_per_m": 1.2, "outer_atoms_move_out_from_slab_middle_A": {"O": -0.03}}, "measured": ["The measured ionisation energy is 5.78 eV, on the (111) face, with a (1×1) surface, at 90 K, by laser photoemission, on a natural crystal (Tanimura et al., arXiv:1909.08440, 2019).", "A measured value depends on the face, and on how clean and flat the surface was.", "Measured on Cu2O (cuprite, Pn-3m): electron affinity 3.3 eV (approximate).", "Measured on Cu2O (cuprite, Pn-3m): electron affinity 3.1 eV (300 K, approximate value).", "Measured on Cu2O (cuprite, Pn-3m): electron affinity 3.1 eV (300 K, approximate).", "Measured: ionisation energy 5.78 eV ((111) face, 90 K, 6 eV laser photoemission).", "Measured: ionisation energy 5.62 eV (cuprite, simple cubic, (111) face, 300 K, photoemission with 6 eV laser light)."], "structure": {"origin_choice": 2, "cell": {"a": 4.246}, "sites": [["Cu", "4b", 0, 0, 0], ["O", "2a", 0.25, 0.25, 0.25]], "relaxed_in": "r²SCAN", "starting_structure": "a measured one from the Crystallography Open Database", "slab": {"atoms": 96, "thickness_A": 19.6, "surface_cell": {"a": 6.0, "b": 10.4, "gamma": 90.0}}}, "ground_state": {"method": "r²SCAN", "program": "dft", "energy_above_hull_meV_per_atom": 27, "magnetic_order": "none"}, "notes_on_the_results": {"notes": ["Relaxing doubles the face's cell.", "It moves Cu atoms by up to 1.1 Å, so the values are of a face that has rearranged, and may no longer end as it was cut."]}, "run_times": {"this_property": ["The learned potential PET-OMat, screening and relaxations of candidate slabs, 3 runs (at most 128 atoms): from 2.2 min (1 face) to 6.5 min (8 faces) on 16 vCPUs (AMD EPYC), summing to 14 min.", "r²SCAN relaxation in a fixed cell, 6 runs (cell with vacuum): from 6.2 min (60 atoms, 12 k-points, 5 steps) to 59 min (144 atoms, 6 k-points, 5 steps) on 16 vCPUs (Intel Xeon), summing to 2.3 h.", "r²SCAN single point, 9 runs: from 35 s (12 atoms, 216 k-points) to 26 min (144 atoms, 9 k-points, cell with vacuum) on 16 vCPUs (Intel Xeon), summing to 74 min.", "r²SCAN single point, 3 runs: from 60 s (12 atoms, 240 k-points) to 2.0 min (60 atoms, 6 k-points, cell with vacuum) on 4 vCPUs (Intel Xeon), summing to 4.2 min.", "r²SCAN single point with band energies, 3 runs (cell with vacuum): from 5.7 min (84 atoms, 20 k-points, bands at 16 k-points) to 47 min (144 atoms, 9 k-points, bands at 14 k-points) on 16 vCPUs (Intel Xeon), summing to 65 min.", "r²SCAN single point with band energies (6 atoms, 256 k-points, bands at 1 k-point): 4 s on 4 vCPUs (Intel Xeon).", "HSE06 single point, 2 runs: 7 s (6 atoms, 256 k-points) and 1.9 h (60 atoms, 6 k-points, cell with vacuum) on 16 vCPUs (Intel Xeon).", "HSE06 single point (60 atoms, 6 k-points, cell with vacuum): 21 min on 32 vCPUs (Intel Xeon).", "Together these used 119 vCPU-hours.", "These runs were for 3 cuts of its faces together."]}}